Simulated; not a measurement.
{"formula": "La2PtCuAu", "space_group": "P2_1/m", "property": "optical response and colour of a metal", "method": {"name": "r²SCAN", "program": "dft", "known_error": "In our tests on 21 metals, its reflectance near 633 nm missed the measured one by 4 percentage points in the median, but by 19 to 28 in copper, TiN and AuAl₂, and in an earlier test by 38 in VN."}, "notes": ["The spectrum is that of independent particles, without local fields or spin–orbit coupling. The free electrons' damping isn't calculated, but taken as 0.1 eV. The transitions between bands are smeared by 0.1 eV, and their lifetimes, which would smooth peaks and dips, are left out.", "A reflectance is a flat surface's at normal incidence, and the colour is that of its mirror reflection in daylight. They and ε are means over polarisations. The film is free-standing and has that mean ε, and the sunlight is AM1.5G. The sphere is far smaller than the wavelength, and a value for a range is a mean over photon energy.", "r²SCAN puts the filled d bands of Cu and Au too high, so any transitions from them begin too low, in a true metal by some tenths of an eV. r²SCAN misplaces the f levels of La, so the transitions from or to them are unreliable.", "The lowest plasmon is taken as the first energy at which ε₁ rises through zero with an ε₂ under 2, or under 5 if that zero is sharp. The strongest peak of energy loss can lie far higher. Over 8 eV ε₁ often grazes zero, so the plasmon can be many eV wide, and another zero could have counted. Its energy hasn't been tested against measurement."], "values": {"unscreened_plasma_energy_of_free_electrons_eV": 3.04, "least_unscreened_plasma_energy_over_polarisations_eV": 2.57, "polarisation_of_plasmon_and_onset": "in the direction in which the crystal conducts best", "lowest_plasmon_eV": 11.99, "interband_onset_eV": null, "reflectance_percent": {"450 nm": 45, "550 nm": 47, "633 nm": 52, "650 nm": 53}, "permittivity_at_633_nm": {"ε1": -2.8, "ε2": 14}, "interband_ε2": {"0.5 eV": 74, "0.75 eV": 55, "1 eV": 40, "1.25 eV": 26, "1.5 eV": 18, "2 eV": 13, "3 eV": 11, "5 eV": 7.6}, "plasmonic_quality_−ε1/ε2_at_633_nm": 0.2, "colour_CIELAB": {"L*": 75, "a*": 3, "b*": 4, "C*": 4}, "sunlight_absorbed_by_an_opaque_piece_percent": 42, "daylight_through_a_10_nm_film_percent": 34, "width_of_hyperbolic_range_eV": 0.0, "absorption_of_a_small_sphere_in_water_um2_per_um3": {"400 to 700 nm": 20, "700 to 1350 nm": 6.3}, "mean_interband_ε2_from_800_to_2500_nm": 40}, "structure": {"cell": {"a": 7.515, "b": 4.483, "c": 7.42, "beta": 108.15}, "sites": [["La", "2e", 0.0575, 0.25, 0.2057], ["La", "2e", 0.6398, 0.25, 0.3505], ["Pt", "2e", 0.091, 0.25, 0.6214], ["Cu", "2e", 0.3411, 0.25, 0.952], ["Au", "2e", 0.6576, 0.25, 0.8357]], "relaxed_in": "r²SCAN", "starting_structure": "a calculated one from the Alexandria database"}, "ground_state": {"method": "r²SCAN", "program": "dft", "energy_above_hull_meV_per_atom": 87, "magnetic_order": "none"}, "notes_on_the_results": {"notes": ["The free electrons' plasma energy is 3.04 eV (3.4 along b, 3.1 at 17° from a and 2.6 at 35° from c). The plasmon is given for light polarised in the direction in which the crystal conducts best. That polarisation's ε₁ first rises through zero at 2.74 eV, but with an ε₂ of 11 that is too damped to count as a plasmon. The lowest zero that is sharp, or has little loss, is the plasmon at 11.99 eV.", "For light polarised in the direction in which the crystal conducts best, the ε₂ of the transitions between bands is already over 1 at 0.3 eV, the lowest energy that is looked at, so no onset is given. A clear window, in which it stays under 1 just above the plasmon, is looked for only where the plasmon lies under 5 eV.", "At 633 nm, depending on the polarisation, the reflectance runs from 51 to 54%, a contrast of 3 points.", "The absorption of a small sphere of it in water has no strong, clear peak between 0.5 and 5 eV, but rises to 64 μm² per μm³ by 5 eV. The sphere's plasmon needs ε₁ near −3.5 and a small ε₂.", "From 2.20 eV to 4.74 eV, ε₁ is negative for one polarisation and positive for another, and that is the widest of several such stretches. But to count as hyperbolic it has to be larger in size than ε₂ in both, and no such range is 0.05 eV wide. Within that stretch it comes nearest at 4.28 eV, where ε is −2.0 + 9.3i along b and 1.2 + 8.2i at 29° from a."]}, "run_times": {"this_property": ["r²SCAN single point with independent-particle optics (10 atoms, 250 k-points, 205 bands, k·p interpolation between the k-points): 97 s on 16 vCPUs (Intel Xeon)."]}}